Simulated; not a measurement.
{"formula": "Cu2MgSnSe4", "space_group": "I-4", "property": "surface energy and band edges", "of": {"face": "(1 2 3)", "terminations": ["Mg, with Se at 0.16 Å beneath it as cut", "Se, with Cu at 0.22 Å and Se at 0.40 Å beneath it as cut"]}, "method": {"name": "r²SCAN on a slab", "program": "dft"}, "notes": ["The cut breaks 5.6 Cu–Se (2.42 to 2.43 Å), 2.2 Mg–Se (2.57 Å) and 1.1 Sn–Se (2.58 Å) bonds per nm², for the two new faces together.", "The slab's two sides differ, so its energy and stress are their means, and any pair of numbers is in the order of the terminations.", "The slab is bare and stoichiometric. A learned potential (PET-OMat) chose its cut.", "The values leave out spin–orbit coupling.", "The remaining notes are on the crystal's structure and ground state.", "r²SCAN puts Cu's and Ag's filled d levels too high, so such a compound's gap is typically 0.6 to 1.1 eV too narrow, and can close."], "caution": "Some of these results are doubtful; see the notes after them.", "structure": {"cell": {"a": 5.754, "c": 11.597}, "sites": [["Cu", "2a", 0, 0, 0], ["Cu", "2c", 0, 0.5, 0.25], ["Mg", "2b", 0, 0, 0.5], ["Sn", "2d", 0, 0.5, 0.75], ["Se", "8g", 0.2267, 0.25, 0.1239]], "relaxed_in": "r²SCAN", "starting_structure": "a calculated one from the Open Quantum Materials Database", "slab": {"atoms": 64, "thickness_A": 17.1, "surface_cell": {"a": 7.08, "b": 12.87, "gamma": 100.5}}}, "values": {"mean_surface_energy_J_per_m2": null, "ionisation_energy_eV": null, "electron_affinity_eV": null}, "ground_state": {"method": "r²SCAN", "program": "dft", "energy_above_hull_meV_per_atom": 21, "magnetic_order": "none"}, "notes_on_the_results": {"notes": ["As cut, the slab seems to have an electric field inside, from a polar cut or from charge that passes between its sides, and it wasn't relaxed. Another termination of this face needn't have one. Such a field tilts a slab's levels, and makes its energy depend on its thickness. So its figures are unreliable, and none is given as a value."], "on_the_method": {"known_error": "None applies, since it gives no value."}}, "run_times": {"this_property": ["The learned potential PET-OMat, first guess at the structure, which DFT may not use (8 atoms): 13 s on 4 vCPUs (AMD EPYC).", "The learned potential PET-OMat, screening and relaxations of candidate slabs, 5 runs (at most 128 atoms): from 62 s (1 face) to 6.1 min (14 faces) on 16 vCPUs, summing to 13 min.", "r²SCAN single point, 30 runs: from 27 s (16 atoms, 84 k-points) to 6.2 min (64 atoms, 40 k-points, cell with vacuum) on 16 vCPUs (AMD EPYC), summing to 63 min.", "r²SCAN single point, 6 runs: from 25 s (8 atoms, 144 k-points) to 68 s (24 atoms, 9 k-points, cell with vacuum) on 4 vCPUs (AMD EPYC), summing to 4.5 min.", "r²SCAN relaxation in a fixed cell, 6 runs (cell with vacuum): from 57 s (24 atoms, 16 k-points, 8 steps) to 3.7 min (40 atoms, 36 k-points, 5 steps) on 16 vCPUs (AMD EPYC), summing to 14 min.", "HSE06 single point with band energies, 2 runs (8 atoms, 75 k-points): 30 s (bands at 1 k-point) and 1.9 min (bands at 3 k-points) on 16 vCPUs.", "HSE06 single point, 3 runs: from 23 s (8 atoms, 75 k-points) to 37 min (24 atoms, 16 k-points, cell with vacuum) on 16 vCPUs (AMD EPYC), summing to 49 min.", "r²SCAN single point with band energies, 2 runs (8 atoms, bands at 1 k-point): 11 s (75 k-points) and 15 s (5×5×5 k-mesh) on 4 vCPUs (AMD EPYC).", "Together these used 38 vCPU-hours.", "These runs were for 9 cuts of its faces together."]}}